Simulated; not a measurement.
{"formula": "K4SrU3O12", "space_group": "Im-3m", "property": "electronic permittivity and Born charges", "method": {"name": "HSE06 perturbation theory, with the ions held, on the structure from r²SCAN", "program": "dft", "known_error": "In our tests of HSE06 on 19 crystals without moments, the electronic permittivity was typically 2% from the measured one, and at worst 35% too low, but no tested crystal had Pa or a heavier actinide."}, "notes": ["The indices and the reflectance, at normal incidence, hold well below the gap and above the vibrations, and the polarisability is by Clausius and Mossotti's relation.", "Tensors have x along a and y in the plane of a and b, and a Born tensor is that of the atom at its site's listed position, with a row for each direction of the field. An element's sites are numbered in the structure's order.", "The values leave out spin–orbit coupling.", "The remaining notes are on the crystal's structure and ground state.", "Where empty 5f levels set the gap, that in r²SCAN can be far narrower than a hybrid functional's, and we haven't tested it against measurement.", "With spin–orbit coupling a gap in r²SCAN is usually too narrow, so it needn't be nearer the real one than the gap without."], "caution": "Some of these results are doubtful; see the notes after them.", "structure": {"cell": {"a": 8.702}, "sites": [["K", "8c", 0.25, 0.25, 0.25], ["Sr", "2a", 0, 0, 0], ["U", "6b", 0, 0.5, 0.5], ["O", "12d", 0.25, 0, 0.5], ["O", "12e", 0.2785, 0, 0]], "relaxed_in": "r²SCAN", "starting_structure": "a measured one from the Crystallography Open Database"}, "values": {"electronic_permittivity": 3.69, "refractive_index": 1.92, "principal_refractive_indices": [1.92, 1.92, 1.92], "birefringence": 0.0, "reflectance_below_the_gap": 0.099, "electronic_polarisability_Å3_per_formula_unit": 37.2, "electronic_permittivity_tensor": [[3.69, 0, 0], [0, 3.69, 0], [0, 0, 3.69]], "born_charges_e": [{"site": "K", "mean": 1.2, "tensor": [[1.2, -0.15, -0.15], [-0.15, 1.2, -0.15], [-0.15, -0.15, 1.2]]}, {"site": "Sr", "mean": 3.13}, {"site": "U", "mean": 6.63, "tensor": [[5.73, 0, 0], [0, 7.07, 0], [0, 0, 7.07]]}, {"site": "O1", "mean": -2.65, "tensor": [[-6.06, 0, 0], [0, -0.95, 0], [0, 0, -0.95]]}, {"site": "O2", "mean": -1.98, "tensor": [[-3.78, 0, 0], [0, -1.08, 0], [0, 0, -1.08]]}]}, "ground_state": {"method": "r²SCAN", "program": "dft", "energy_above_hull_meV_per_atom": 0, "magnetic_order": "none"}, "notes_on_the_results": {"notes": ["The structure's stability wasn't tested in HSE06. In r²SCAN a vibration at Γ is imaginary, at 52i cm⁻¹."]}, "run_times": {"this_property": ["HSE06 single point (20 atoms, 3×3×3 k-mesh): 41 s on 16 vCPUs (AMD EPYC).", "HSE06 DFPT permittivity and Born charges with their ground state (20 atoms, 3×3×3 k-mesh): 1.9 min on 32 vCPUs (AMD EPYC).", "Together these used 70 vCPU-minutes."]}}